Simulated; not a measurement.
{"formula": "Lu3NiGa5", "space_group": "P-62m", "property": "orbital make-up of the electronic states", "method": {"name": "r²SCAN, with Löwdin's projections of the states", "program": "our DFT code", "known_error": "In our tests on 61 crystals, our DFT code and VASP agreed within 0.05 eV on a centre and 1 point on a share nine times in ten, but another choice of orbitals often changes a share by 10 to 60% of itself, and typically moves a centre by 0.1 eV, or by 0.3 for an early metal's d and 0.7 for a metal's p."}, "notes": ["Our DFT code projects the states on free atoms' orbitals, made orthogonal by Löwdin's method, and our own script averages over energy, so counts and shares are approximate.", "A shell's centre is the mean energy of the middle 80% of its filled states, over all its element's atoms, and its marks are the means around their 10% and 90% points. Its count includes its share of the bonds, so a formally empty shell has one too.", "Energies are from the Fermi level, and states are counted down to −12 eV, or −17 for Lu 5d, Ga 4s and Ga 4p. A shell may have gaps between its marks, so its centre is a mean and needn't be a level. Weight in a distant band can pull a mark far out, and the centre too.", "Densities of states are of both spins, and are converged to about 5%, except beside narrow peaks and in dips. Those at the Fermi level are averaged over about 0.1 eV, so beside a steep edge they take in its tail.", "The rest of the states lies in shells that aren't named, such as most elements' outer s, or in no orbital, as between the atoms. Most metals' empty p shells aren't projected on, so their neighbours' counts and shares take in part of that weight.", "The d shell of Lu is wide enough to take in part of the neighbours' states, so its weight in the filled states and at the Fermi level can be too high.", "r²SCAN puts Lu's filled 4f levels too high, so their centre is too shallow.", "These states are calculated without spin–orbit coupling, which would split Lu 4f."], "structure": {"cell": {"a": 6.722, "c": 4.126}, "sites": [["Lu", "3f", 0.408, 0, 0], ["Ni", "1a", 0, 0, 0], ["Ga", "2d", "1/3", "2/3", 0.5], ["Ga", "3g", 0.764, 0, 0.5]], "relaxed_in": "r²SCAN", "starting_structure": "a calculated one from the Materials Project"}, "values": {"filled_shells": {"Lu 5d": {"electrons_per_atom": 2.2, "centre_eV": -2.77, "lower_mark_eV": -7.5, "upper_mark_eV": -0.7}, "Lu 4f": {"electrons_per_atom": 14.0, "centre_eV": -4.95, "lower_mark_eV": -5.0, "upper_mark_eV": -4.9}, "Ni 3d": {"electrons_per_atom": 8.8, "centre_eV": -2.22, "lower_mark_eV": -3.1, "upper_mark_eV": -1.4}, "Ga 4s": {"electrons_per_atom": 1.0, "centre_eV": -7.1, "lower_mark_eV": -9.8, "upper_mark_eV": -3.1}, "Ga 4p": {"electrons_per_atom": 2.3, "centre_eV": -3.27, "lower_mark_eV": -7.7, "upper_mark_eV": -1.0}}, "states_at_the_fermi_level_per_eV_per_atom": 0.23, "mean_states_per_eV_per_atom_in_ranges_from_the_fermi_level": {"−1.5 to 0 eV": 0.51, "−0.3 to 0 eV": 0.2, "0 to 0.3 eV": 0.25, "0 to 1.5 eV": 0.36}, "shares_at_the_fermi_level_percent": {"Lu 5d": 54, "Ga 4p": 28, "Ni 3d": 9, "Ga 4s": 3, "the rest": 5}, "states_at_the_fermi_level_per_eV_per_atom_of_its_element": {"Lu 5d": 0.38, "Lu 4f": 0.002, "Ni 3d": 0.19, "Ga 4s": 0.013, "Ga 4p": 0.12}}, "ground_state": {"method": "r²SCAN", "program": "our DFT code", "energy_above_hull_meV_per_atom": 0, "magnetic_order": "none"}, "notes_on_the_results": {"notes": ["Within 1.5 eV of the Fermi level the density of states, per eV and atom and averaged over about 0.1 eV, is highest (1.06) at −1.25 eV. It stays above half of that from −2.98 to −0.93 eV, which reaches beyond those 1.5 eV. Within 1.5 eV of the Fermi level it is lowest (0.19) at −0.25 eV."]}, "run_times": {"this_property": ["Our DFT code, r²SCAN single point with density of states (9 atoms, 324 k-points, 1,936-point k-mesh for the density of states): 2.0 min on 4 vCPUs (AMD EPYC)."]}}